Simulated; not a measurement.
{"formula": "Ba3CaRu2O9", "space_group": "P-3m1", "property": "vacancy", "of": {"defect": "O vacancy", "site": ["O", "6i", 0.1794, 0.8206, 0.687], "charge": 0}, "method": {"name": "r²SCAN supercell, relaxed in a fixed cell", "program": "dft", "known_error": "In 25 pure metals the vacancy's energy was 0.3 eV from the measured one on average and up to 1.1 eV off, and O's in twelve oxides 0.8 eV and up to 1.9; no alloy or metallic compound was checked, and of magnetic compounds only two oxides, whose O vacancies were 0.3 and 0.9 eV too high."}, "notes": ["It is in an antiferromagnetic supercell of 90 atoms that repeats every 10.1 Å.", "In the compound the chemical potential of O is at most its element's, and wherever it is lower, the vacancy costs less by as much.", "This functional tends to spread electrons that may really be localised, with a distortion and a deep level, and no starting structure was made to localise a single one.", "Only the neutral defect was calculated, though in a crystal with a gap a charged one may cost less.", "An element's sites are numbered in the order in which the structure lists them.", "The remaining notes are on the crystal's structure and ground state.", "r²SCAN can choose the wrong magnetic order, or give one to a crystal that really has none."], "caution": "The crystal's structure or ground state is in some doubt; see the notes after the results.", "structure": {"cell": {"a": 5.814, "c": 7.162}, "sites": [["Ba", "1a", 0, 0, 0], ["Ba", "2d", "1/3", "2/3", 0.3287], ["Ca", "1b", 0, 0, 0.5], ["Ru", "2d", "1/3", "2/3", 0.838], ["O", "3e", 0.5, 0, 0], ["O", "6i", 0.1794, 0.8206, 0.687]], "relaxed_in": "r²SCAN", "starting_structure": "a calculated one from the Materials Project"}, "values": {"formation_energy_with_its_atom_put_in_its_element_eV": 3.8, "the_same_with_no_atom_moved_eV": 4.37, "element_as": "O₂ molecules", "change_of_net_moment_muB": null}, "ground_state": {"method": "r²SCAN", "program": "dft", "energy_above_hull_meV_per_atom": 0, "magnetic_order": "antiferromagnetic"}, "notes_on_the_results": {"notes": ["Of the sites that DFT relaxed, the cheapest is O2.", "Relaxing moves the nearest atoms: 1 Ru by 0.01 Å inwards; 1 Ca by 0.06 Å outwards.", "It has a net moment of 1.29 μB. This cell's electrons don't divide between the spins in whole numbers, as a lone defect's would, so its moment is unsure. The crystal's gap in r²SCAN is 1.25 eV, and the vacancy leaves 1.0 electrons in the conduction band or near it. Electrons or holes crowd the band of so small a cell, and an estimate of that, 0.03 eV, has been taken off the energy. Even so, the vacancy's energy can lie 0.5 eV from a lone one's.", "A learned potential (PET-OMat) gave DFT its first guesses, and found no other low minimum by pushing the atoms around this vacancy. Also relaxed: O1, 0.46 eV higher (its largest move is O's 0.18 Å and its highest filled level lies about 1.1 eV above the valence band).", "The remaining notes are on the crystal's structure and ground state.", "Without a U, the gap in r²SCAN of a compound with moments on an open d shell can be several times too narrow.", "The ground state leaves out spin–orbit coupling, which is strong on Ru, and can change or remove the moments, and with them the order and any gap."]}, "run_times": {"this_property": ["The learned potential PET-OMat, relaxations of a supercell with a vacancy (89 atoms, 2 defect positions): 66 s on 16 vCPUs (AMD EPYC).", "r²SCAN relaxation in a fixed cell, 3 runs (2×2×2 k-mesh, spin-polarised): from 98 s (89 atoms, 6 steps) to 4.8 min (89 atoms, 12 steps) on 16 vCPUs (Intel Xeon), summing to 8.5 min.", "r²SCAN single point, 5 runs (89 atoms, spin-polarised): from 54 s (2×2×2 k-mesh) to 2.3 min (18 k-points) on 16 vCPUs (Intel Xeon), summing to 7.8 min.", "r²SCAN single point, 2 runs (15 atoms, spin-polarised): 29 s (48 k-points) and 45 s (108 k-points) on 4 vCPUs (Intel Xeon).", "Together these used 4.7 vCPU-hours.", "Its runs, timed or not, include those on the perfect crystal, but not any shared ones behind its element's energy."]}}